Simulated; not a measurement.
{"formula": "Rb2PbI2F2", "space_group": "I4/mmm", "property": "Bader charges", "method": {"name": "r²SCAN+rVV10, with Bader's analysis of the density", "program": "our DFT code", "known_error": "In our tests on over 100 crystals, our DFT code's and VASP's mean charges of an element differed by 0.01 e in the median, and by about 0.3 e at most, in perchlorates, where our DFT code's match a calculation with all the electrons."}, "notes": ["A Bader charge is not an oxidation state: in a salt it's usually smaller, and in an alloy it also counts how the atoms share the space.", "Our own script averages the atoms' charges, and gives any maximum of the density on a bond between two like atoms of a non-metal or metalloid to those atoms.", "The values leave out spin–orbit coupling.", "The remaining notes are on the crystal's structure and ground state.", "Without spin–orbit coupling, the gap in r²SCAN+rVV10 of a halide of Tl or Pb is typically about 10% too narrow.", "With spin–orbit coupling a gap in r²SCAN+rVV10 is usually too narrow, so it needn't be nearer the real one than the gap without."], "values": {"mean_charges_e": {"Rb": 0.84, "Pb": 1.35, "I": -0.69, "F": -0.83}, "mean_basin_volumes_Å3": {"Rb": 27.5, "Pb": 22.8, "I": 52.5, "F": 17.5}}, "structure": {"cell": {"a": 4.899, "c": 18.137}, "sites": [["Rb", "4e", 0, 0, 0.3858], ["Pb", "2a", 0, 0, 0], ["I", "4e", 0, 0, 0.1764], ["F", "4c", 0, 0.5, 0]], "relaxed_in": "r²SCAN+rVV10", "starting_structure": "a calculated one from the Alexandria database"}, "ground_state": {"method": "r²SCAN+rVV10", "program": "our DFT code", "energy_above_hull_meV_per_atom": 48, "magnetic_order": "none"}, "run_times": {"this_property": ["Our DFT code, r²SCAN+rVV10 single point with Bader charges (7 atoms, 243 k-points): 7 s on 4 vCPUs (AMD EPYC)."]}}